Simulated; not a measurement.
{"formula": "ScInWO6", "space_group": "P-31c", "property": "band gap", "method": {"name": "HSE06, without phonons or spin–orbit coupling, but for the values that name the coupling", "program": "dft"}, "notes": ["HSE06's band edges were sought on its k-mesh, at points where the ground state's bands lie at or near their edges, and where its own levels pointed to a narrower gap. So a place that symmetry doesn't fix is usually taken from those bands, and is only rough.", "The change that spin–orbit coupling makes to the gap is from HSE06 made self-consistent with it.", "Coordinates of k are in the reciprocal axes of the conventional cell."], "structure": {"cell": {"a": 5.224, "c": 9.086}, "sites": [["Sc", "2c", "1/3", "2/3", 0.25], ["In", "2b", 0, 0, 0], ["W", "2d", "2/3", "1/3", 0.25], ["O", "12i", 0.0254, 0.3614, 0.6338]], "relaxed_in": "r²SCAN", "starting_structure": "a calculated one from the Alexandria database"}, "values": {"band_gap_eV": 4.04, "gap_type": "indirect", "valence_top_at": "near k = (0.14, 0, 0)", "conduction_bottom_at": "near k = (0.33, 0.33, 0.39)", "least_direct_gap_eV": 4.22, "least_direct_gap_at": "near k = (0.65, −0.31, 0.43)", "band_gap_with_spin_orbit_eV": 4.02, "least_direct_gap_with_spin_orbit_eV": 4.2}, "ground_state": {"method": "r²SCAN", "program": "dft", "energy_above_hull_meV_per_atom": 34, "band_gap_eV": 3.06, "band_gap_with_spin_orbit_eV": 3.04, "magnetic_order": "none"}, "notes_on_the_results": {"on_the_method": {"known_error": "In our tests on 35 oxides of early transition metals to which it gave over 4 eV, HSE06's gap was always wider than the measured one, mostly an edge of absorption, by 1.0 eV on average."}}, "run_times": {"this_property": ["HSE06 single point with band energies (18 atoms, 32 k-points, bands at 3 k-points): 27 s on 16 vCPUs (AMD EPYC).", "HSE06+SOC single point with band energies (18 atoms, 32 k-points, bands at 3 k-points): 1.8 min on 16 vCPUs (AMD EPYC).", "Together these used 36 vCPU-minutes."]}}